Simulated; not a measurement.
{"formula": "NaBiGeS3", "space_group": "P2_1/m", "property": "one free layer's structure and bands, and the energy to peel it off the crystal", "method": {"name": "r²SCAN+rVV10, with HSE06 for the gap that is marked so", "program": "dft", "known_error": "In our tests its exfoliation energies lay within the wide scatter of measurements for three crystals and 35% under the one measurement for a fourth, the gaps of 11 monolayers were on average a fifth narrower than tunnelling spectra give on a substrate (which itself narrows them), and the ionisation energies of three dichalcogenides were within 0.15 eV of the usual values on a substrate, so that with the narrow gaps their affinities came out 0.4 to 0.6 eV too large, while wide-gap BN's ionisation energy was 1.5 eV too small. Those tests were all without HSE06."}, "notes": ["X lies along the layer's a, and Y along its b.", "Here k is in the reciprocal vectors of the layer's cell.", "The layer's other figures leave out spin–orbit coupling.", "The layer was relaxed with about 14 Å of vacuum between its images, keeping its symmetry, and wasn't tested for distortions or unstable vibrations. Its cell is converged to about 0.3% by its stress, with any steps made between relaxations in fixed cells.", "The space group and the ground state are the bulk crystal's, as are the sizes of the errors in the later notes, though their warnings about the method hold for the layer too.", "The remaining notes are on the crystal's structure and ground state.", "Without spin–orbit coupling, the gap in r²SCAN+rVV10 of a compound of Pb, Bi or Po can be far wider than the real one, as it is in PbTe and Bi₂Te₃.", "With spin–orbit coupling a gap in r²SCAN+rVV10 is usually too narrow, so it needn't be nearer the real one than the gap without."], "caution": "Some of these results are doubtful; see the notes after them.", "values": {"exfoliation_energy_meV_per_Å2": 30.6, "exfoliation_energy_meV_per_atom": 71, "layer_band_gap_eV": 1.66, "layer_gap_is_direct": false, "layer_least_direct_gap_eV": 1.81, "layer_valence_top_at": "a point near k = (0.09, 0.03)", "layer_conduction_bottom_at": "Y", "layer_band_gap_hse06_eV": 2.06, "layer_band_gap_with_spin_orbit_eV": 1.26, "layer_ionisation_energy_eV": 5.3, "layer_electron_affinity_eV": 3.65, "layer_magnetic_order": "none", "layer_thickness_between_outermost_nuclei_Å": 9.85, "layer_strain_when_freed_percent": {"least": -0.8, "greatest": -0.7}, "layer_spacing_in_the_crystal_Å": 10.94, "shortest_contact_between_layers_Å": 2.93}, "structure": {"free_layer": {"layer_group_in_its_standard_setting": "p2_1/m11", "cell": {"a": 3.815, "b": 7.143, "gamma": 90.0}, "columns": ["element", "x", "y", "height_Å"], "atoms": [["Na", 0.25, 0.9147, -2.637], ["Na", 0.75, 0.0853, 2.637], ["Bi", 0.25, 0.4399, -1.701], ["Bi", 0.75, 0.5601, 1.701], ["Ge", 0.75, 0.3822, -4.925], ["Ge", 0.25, 0.6178, 4.925], ["S", 0.25, 0.5853, -4.248], ["S", 0.75, 0.1976, -2.949], ["S", 0.75, 0.7006, -1.047], ["S", 0.25, 0.2994, 1.047], ["S", 0.25, 0.8024, 2.949], ["S", 0.75, 0.4147, 4.248]], "relaxed_in": "r²SCAN+rVV10"}, "bulk_crystal": {"cell": {"a": 7.192, "b": 3.848, "c": 11.373, "beta": 105.83}, "sites": [["Na", "2e", 0.223, 0.25, 0.2566], ["Bi", "2e", 0.6434, 0.25, 0.153], ["Ge", "2e", 0.1489, 0.25, 0.5606], ["S", "2e", 0.0593, 0.25, 0.7424], ["S", "2e", 0.622, 0.25, 0.3906], ["S", "2e", 0.6386, 0.25, 0.8952]], "relaxed_in": "r²SCAN+rVV10", "starting_structure": "a calculated one from the Alexandria database"}}, "ground_state": {"method": "r²SCAN+rVV10", "program": "dft", "energy_above_hull_meV_per_atom": 82, "magnetic_order": "none"}, "notes_on_the_results": {"notes": ["Where the edges lie is less sure than the gap, since other valleys may come close.", "In HSE06, by the DFT code, at the same positions and without spin–orbit coupling, the layer's gap is 2.06 eV, indirect by 0.16 eV. The crystal's gap in HSE06 is 1.59 eV.", "In the DFT code's r²SCAN+rVV10, the layer's gap is 1.26 eV with spin–orbit coupling and 1.66 eV without.", "The shortest contact between the crystal's layers is Ge–Ge, which may be partly a chemical bond, unlike those in the van der Waals crystals of our tests."]}, "run_times": {"this_property": ["r²SCAN+rVV10 single point, 16 runs (12 atoms): from 16 s (72 k-points) to 35 s (24 k-points, cell with vacuum) on 4 vCPUs (Intel Xeon), summing to 6.3 min.", "r²SCAN+rVV10 single point (12 atoms, 72 k-points): 8 s on 16 vCPUs (Intel Xeon).", "r²SCAN+rVV10 relaxation in a fixed cell, 4 runs (12 atoms, 24 k-points, cell with vacuum): from 12 s (5 steps) to 21 s (8 steps) on 16 vCPUs (Intel Xeon), summing to 60 s.", "r²SCAN+rVV10 single point with band energies, 5 runs (12 atoms, cell with vacuum): from 9 s (24 k-points, bands at 10 k-points) to 31 s (24 k-points, bands at 60 k-points) on 16 vCPUs (Intel Xeon), summing to 91 s.", "r²SCAN+rVV10 single point with band energies (12 atoms, 18 k-points, bands at 10 k-points, cell with vacuum): 38 s on 4 vCPUs (Intel Xeon).", "HSE06 single point with band energies (12 atoms, 18 k-points, bands at 3 k-points, cell with vacuum): 40 s on 32 vCPUs (Intel Xeon).", "HSE06 single point with band energies (12 atoms, 48 k-points, bands at 4 k-points): 35 s on 16 vCPUs (Intel Xeon).", "r²SCAN+rVV10+SOC single point with band energies, 2 runs (12 atoms, 15 k-points, cell with vacuum): 22 s (with a search for the band edges over many further k-points) and 23 s (bands at 15 k-points) on 16 vCPUs (Intel Xeon).", "Together these used 1.9 vCPU-hours."]}}